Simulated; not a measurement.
{"formula": "LiCaGdS3", "space_group": "C2/m", "property": "effective masses", "method": {"name": "r²SCAN without spin–orbit coupling or phonons, as the bare bands' conductivity masses, averaged over each edge's carriers at 300 K", "program": "The DFT code and BoltzTraP2 26.3.1", "known_error": "We have no test on magnets, whose masses depend strongly on the functional."}, "notes": ["A carrier's mass is the harmonic mean over directions.", "The distance to the next band is the least at one k-point, among the states within 0.1 eV of the edge.", "Spin–orbit coupling on its heavy atoms can change the masses markedly.", "The moments are held in their order, which a real crystal may have lost at 300 K. Another order, even of nearly the same energy, can halve or double a heavy mass.", "Coordinates of k are in the reciprocal axes of the conventional cell.", "The remaining notes are on the crystal's structure and ground state.", "The gap in r²SCAN is typically 20 to 30% too narrow, by our tests.", "r²SCAN can choose the wrong magnetic order, or give one to a crystal that really has none."], "structure": {"cell": {"a": 16.925, "b": 3.893, "c": 8.114, "beta": 104.29}, "sites": [["Li", "4i", -0.0017, 0, 0.6998], ["Ca", "4i", 0.3701, 0, 0.9355], ["Gd", "4i", 0.3338, 0, 0.4044], ["S", "2a", 0, 0, 0], ["S", "2d", 0, 0.5, 0.5], ["S", "4i", 0.166, 0, 0.3505], ["S", "4i", 0.1761, 0, 0.8325]], "relaxed_in": "r²SCAN", "starting_structure": "a calculated one from the Open Quantum Materials Database"}, "values": {"electron_mass_mₑ": 0.45, "electron_masses_by_direction_mₑ": {"along b": 0.3, "along c": 0.4, "normal to the bc plane": 1.2}, "electron_density_of_states_mass_mₑ": 0.51, "effective_density_of_conduction_states_at_300_K_per_cm3": 9.1e+18, "conduction_bottom_at": "zone-boundary point k = (1, 0, 0)", "distance_to_the_next_conduction_band_of_its_spin_eV": 0.86, "hole_mass_mₑ": 1.2, "hole_masses_by_direction_mₑ": {"at 13° from [101]": 0.54, "at 26° from [10−1]": 2.5, "along b": 5.0}, "hole_density_of_states_mass_mₑ": 3.1, "effective_density_of_valence_states_at_300_K_per_cm3": 1.3e+20, "valence_top_at": "Γ", "distance_to_the_next_valence_band_of_its_spin_eV": 0.12}, "ground_state": {"method": "r²SCAN", "program": "dft", "energy_above_hull_meV_per_atom": 40, "magnetic_order": "antiferromagnetic"}, "run_times": {"this_property": ["r²SCAN single point with band energies, 6 runs (12 atoms, 160 k-points, spin-polarised): from 31 s (bands at 1 k-point) to 89 s (bands at 257 k-points) on 16 vCPUs (Intel Xeon), summing to 5.4 min.", "BoltzTraP2, band interpolation and Boltzmann transport (12 atoms, 10 bands, 571 irreducible k-points): 7 s on 4 vCPUs (AMD EPYC).", "Together these used 87 vCPU-minutes."]}}